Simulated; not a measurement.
{"formula": "YFe2CmO6", "space_group": "Pmc2_1", "property": "electric field gradients and quadrupole couplings", "method": {"name": "r²SCAN+U (U = 2.5 eV on Fe)", "program": "dft", "known_error": "In our tests on 74 crystals, none a known magnet or with a U, 83 quadrupole couplings lay typically 10% from the measured ones, but small ones can be far off, and in four salts with nearly degenerate d orbitals Fe's Mössbauer splittings were mostly 1.6 to 3 times too large."}, "notes": ["The gradients are for atoms at rest. Vzz is the tensor's principal value of largest size. A coupling is the size of eQVzz/h, for the isotope's tabulated quadrupole moment Q (Stone, IAEA, INDC(NDS)-0833, 2021). A site's number counts its element's sites in the structure's order.", "Spin–orbit coupling is left out, which can move the gradients at and beside Cm. In our tests it moved some heavy elements' by next to nothing, and Bi's in Bi₂Se₃ by over half.", "The gradients are those of the magnetic state, whose order, uneven filling of the orbitals or slight distortion can give a site a gradient or an asymmetry that the structure's symmetry forbids. Where it makes a site's atoms differ, the largest is given. An NQR line leaves out the hyperfine field of that order, which would split it.", "The remaining notes are on the crystal's structure and ground state.", "Nearly all the compounds of Cm from which the hull is built are copies of like elements' compounds, so a missing competing phase is likelier than usual.", "In our tests on oxides, the gap in r²SCAN with a U missed measured ones by 0.5 eV on average, and was about as often too wide as too narrow.", "With spin–orbit coupling a gap in r²SCAN+U is usually too narrow, so it needn't be nearer the real one than the gap without.", "r²SCAN+U can choose the wrong magnetic order, or give one to a crystal that really has none."], "caution": "Some of these results are doubtful; see the notes after them.", "values": {"sites": {"Y": {"Vzz_1e21_V_per_m2": -7.1, "asymmetry": 0.46}, "Fe": {"Vzz_1e21_V_per_m2": 1.22, "asymmetry": 0.87}, "Cm": {"Vzz_1e21_V_per_m2": null}, "O1": {"Vzz_1e21_V_per_m2": 4.07, "asymmetry": 0.26, "Vzz_axis": "along a", "isotope": "17O", "quadrupole_coupling_size_MHz": 2.52, "highest_NQR_line_MHz": 0.746}, "O2": {"Vzz_1e21_V_per_m2": 4.13, "asymmetry": 0.2, "Vzz_axis": "along a", "isotope": "17O", "quadrupole_coupling_size_MHz": 2.56, "highest_NQR_line_MHz": 0.761}, "O3": {"Vzz_1e21_V_per_m2": 4.04, "asymmetry": 0.51, "Vzz_axis": "at 20° to its shortest bond (to Fe)", "isotope": "17O", "quadrupole_coupling_size_MHz": 2.5, "highest_NQR_line_MHz": 0.717}, "O4": {"Vzz_1e21_V_per_m2": 3.9, "asymmetry": 0.71, "Vzz_axis": "at 19° to its shortest bond (to Fe)", "isotope": "17O", "quadrupole_coupling_size_MHz": 2.41, "highest_NQR_line_MHz": 0.67}}}, "structure": {"cell": {"a": 7.704, "b": 5.347, "c": 5.618}, "sites": [["Y", "2a", 0, 0.233, 0], ["Fe", "4c", 0.2456, 0.2511, 0.4342], ["Cm", "2b", 0.5, 0.2665, 0.8726], ["O", "2a", 0, 0.3624, 0.3919], ["O", "2b", 0.5, 0.1553, 0.4603], ["O", "4c", 0.1898, 0.0524, 0.7338], ["O", "4c", 0.2976, 0.4457, 0.131]], "relaxed_in": "r²SCAN+U (U = 2.5 eV on Fe)", "starting_structure": "a guess, made by putting other elements into another crystal's structure, with its cell estimated from like compounds, by learned potentials and a fit to DFT's volumes"}, "ground_state": {"method": "r²SCAN+U", "program": "dft", "energy_above_hull_meV_per_atom": 3, "magnetic_order": "antiferromagnetic"}, "notes_on_the_results": {"notes": ["In 10²¹ V/m², Vzz comes out as −31.4 (asymmetry 0.02) at Cm. That isn't given as a value, since the f shell may be partly filled, and this calculation can't be relied on for which of its orbitals are filled.", "By Löwdin's projections, O1's p orbital along the axis of Vzz holds 1.66 electrons, and the two across it 1.73 each on average; O2's p orbital along the axis of Vzz holds 1.66 electrons, and the two across it 1.70 each on average; O3's p orbital along the axis of Vzz holds 1.67 electrons, and the two across it 1.72 each on average. These counts move charge from anions to cations, so they compare only between sites with like neighbours, and to about 0.03 electron. In our tests an imbalance of under 0.2 electron followed the gradient poorly.", "Where the asymmetry is near 1, Vzz's sign and axis say little."]}, "run_times": {"this_property": ["r²SCAN+U single point with electric field gradients (20 atoms, 160 k-points, spin-polarised): 89 s on 16 vCPUs (Intel Xeon).", "r²SCAN+U single point (20 atoms, 160 k-points, spin-polarised): 3.4 min on 16 vCPUs (Intel Xeon).", "Together these used 77 vCPU-minutes."]}}